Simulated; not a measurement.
{"formula": "BiNi2ScO6", "space_group": "R3", "property": "magnetic ground state among collinear orders", "method": {"name": "r²SCAN+U (U = 2.4 eV on Ni)", "program": "dft", "known_error": "On oxides and halides with a U in our tests, it told rightly whether a magnet has a net moment or is an antiferromagnet in 158 of 184, missed measured ordered moments by 0.3 μB on average, and gave an order to 10 of 11 that really have none. Its competing phases and elements may have used one too. Put on one zero, their energies agreed within 0.13 meV per atom in nine of ten, but about one magnetic run in fifty ended in another state."}, "notes": ["The moments are spins alone, and a site's is that within a sphere whose radius is about 0.4 of its atom's shortest bond.", "A label such as Ni1 counts that element's sites, in the structure's order.", "The values with spin–orbit coupling rest on a further run, with no atom moved and the spins started along c. All the others leave it out.", "In our tests on oxides of divalent Mn or Ni, the gap in r²SCAN with a U was mostly too narrow, by up to 1.8 eV."], "caution": "Some of these results are doubtful; see the notes after them.", "structure": {"cell": {"a": 5.264, "c": 14.206}, "sites": [["Bi", "3a", 0, 0, 0], ["Ni", "3a", 0, 0, 0.2038], ["Ni", "3a", 0, 0, 0.7028], ["Sc", "3a", 0, 0, 0.4963], ["O", "9b", 0.0357, 0.6751, 0.7697], ["O", "9b", 0.0375, 0.3615, 0.2703]], "relaxed_in": "r²SCAN+U (U = 2.4 eV on Ni)", "starting_structure": "a calculated one from the Alexandria database"}, "values": {"magnetic_order": "ferrimagnetic", "kind_of_order_is_decided_in_this_method": true, "net_moment_μB_per_formula_unit": 0.0, "site_moments_μB": {"Ni1": 1.67, "Ni2": -1.68}, "with_spin_orbit": {"sizes_of_spin_moments_μB": {"Ni": 1.67}}, "without_it_on_the_same_k_points": {"sizes_of_spin_moments_μB": {"Ni": 1.67}}, "list_of_orders": [{"order": "the ground state's order (spins opposed in all of the Ni1–Ni2 pairs at 3.85 Å and all at 3.86 Å)", "energy_meV_per_magnetic_atom": -25}, {"order": "spins opposed in 2/3 of the Ni1–Ni2 pairs at 3.85 Å and 2/3 at 3.86 Å", "energy_meV_per_magnetic_atom": -16.7}, {"order": "spins opposed in all of the Ni1–Ni2 pairs at 3.85 Å and none at 3.86 Å", "energy_meV_per_magnetic_atom": -13.6}, {"order": "spins opposed in 2/3 of the Ni1–Ni2 pairs at 3.85 Å and 1/3 at 3.86 Å", "energy_meV_per_magnetic_atom": -12.7}, {"order": "parallel spins", "energy_meV_per_magnetic_atom": 0}]}, "ground_state": {"method": "r²SCAN+U", "program": "dft", "energy_above_hull_meV_per_atom": 7}, "notes_on_the_results": {"notes": ["By their coarse meshes of k-points, the list's energies can be several meV off.", "Its opposed Ni moments are equal, as in an antiferromagnet, and it counts as ferrimagnetic only because no symmetry relates their sites. Spins are opposed in all of the Ni1–Ni2 pairs at 3.84 Å and in all at 3.86 Å.", "This is the lowest state found from nine collinear starts. The list's distances and energies, per Ni, are from rougher runs with fewer k-points, on the structure relaxed from parallel spins. With the two compared states relaxed and with the full k-points, this state lies 27 meV per Ni below parallel spins. The list leaves out further states, from −12.4 up."]}}